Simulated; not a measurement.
{"formula": "UPo3", "space_group": "P2_1/m", "property": "relaxed structure and formation energy", "method": {"name": "r²SCAN+rVV10", "program": "dft", "known_error": "On compounds of Pa to Cm in our tests, with or without rVV10, it missed over 50 measured formation enthalpies by 0.07 to 0.08 eV per atom and 147 volumes by 2.2% on average."}, "notes": ["One compound that might be among its lowest competing phases, U₁₁Po₂₀ (structure by analogy, space group P4, with 31 atoms in its primitive cell), went uncalculated, so the energy above the hull may be too low.", "DFT took every step of the relaxation. No distortion of lower symmetry was looked for, except any that an order of spins or orbitals brings, so the crystal may be unstable against one.", "The values with spin–orbit coupling rest on a further run, with no atom moved and the spins started along c. All the others leave it out. With Pa to Cm we haven't tested the coupling's effect on the formation energy against measurement, and it can differ much between functionals and between programs.", "The hull is built from a list of measured and predicted phases of these elements, in the same method. Most of those were relaxed by a learned potential and then loosely by DFT, which in a few left the potential's cell as it was.", "In our tests the cohesive energies of Th to Cm missed by up to 1 eV per atom.", "Without spin–orbit coupling, which lowers free atoms of Tl, Pb, Bi and Po, the cohesive energy is too high.", "The density takes Po's mass number as 209.", "A label such as Po1 counts that element's sites, in the structure's order.", "Nearly all the compounds of Po from which the hull is built are copies of like elements' compounds, so a missing competing phase is likelier than usual.", "A partly filled 5f shell has several states in r²SCAN, and a calculation can end in one that is up to 0.1 eV per atom above the lowest, with another gap and another ranking of the magnetic orders. In our tests, r²SCAN's volumes for metals with moments on uranium ran from 4% too small to 7% too large.", "The moments on uranium are the spins alone, without the orbital moment, which opposes the spin and is usually as large or larger. The real moments on uranium, and their order, may be quite different, and in many such metals they vanish.", "Its gap is called direct or indirect in the zone of the magnetic cell, which is twice as large as the crystal's primitive cell and folds its bands.", "Without spin–orbit coupling, the gap in r²SCAN+rVV10 of a compound of Pb, Bi or Po can be far wider than the real one, as it is in PbTe and Bi₂Te₃.", "r²SCAN+rVV10 can choose the wrong magnetic order, or give one to a crystal that really has none."], "caution": "Some of these results are doubtful; see the notes after them.", "structure": {"cell": {"a": 6.386, "b": 4.319, "c": 10.656, "beta": 98.09}, "sites": [["U", "2e", 0.2193, 0.25, 0.3434], ["Po", "2e", 0.0607, 0.25, 0.8291], ["Po", "2e", 0.6049, 0.25, 0.8445], ["Po", "2e", 0.7352, 0.25, 0.4316]], "relaxed_in": "r²SCAN+rVV10", "before_relaxation": {"source": "a guess, made by putting other elements into another crystal's structure, with its cell estimated from like compounds, by learned potentials and a fit to DFT's volumes", "space_group": "P2_1/m", "cell": {"a": 6.433, "b": 4.28, "c": 11.019, "beta": 98.12}, "sites": [["U", "2e", 0.217, 0.25, 0.3464], ["Po", "2e", 0.0539, 0.25, 0.8239], ["Po", "2e", 0.6143, 0.25, 0.836], ["Po", "2e", 0.7353, 0.25, 0.4383]]}}, "values": {"formation_energy_eV_per_atom": -0.504, "energy_above_hull_meV_per_atom": 80, "cohesive_energy_eV_per_atom": 3.84, "band_gap_eV": 0.08, "gap_is_direct": false, "least_direct_gap_eV": 0.15, "density_g_per_cm3": 9.87, "volume_Å3_per_atom": 36.38, "magnetic_order": "antiferromagnetic", "kind_of_order_is_decided_in_this_method": true, "net_moment_μB_per_formula_unit": 0.0, "formation_energy_with_spin_orbit_eV_per_atom": -0.441, "band_gap_with_spin_orbit_eV": 0.0, "dimensions_of_bonding": 2, "is_polar": false, "nearest_neighbours_Å": {"Po–Po": 2.94, "U–Po": 3.21}, "neighbours": {"U": "8 Po at 3.21 to 3.36 Å", "Po1": "2 Po at 2.94 and 3.46 Å and 2 U at 3.21 Å", "Po2": "2 Po at 2.94 and 3.46 Å and 2 U at 3.25 Å", "Po3": "4 U (2 at 3.21, 1 at 3.30 and 1 at 3.36 Å)"}, "lowest_mixture_of_other_formulas": [{"formula": "U2Po5", "space_group": "Cmcm", "share_of_atoms": 0.875, "formation_energy_eV_per_atom": -0.629, "structure_is_by_analogy": true}, {"formula": "Po", "space_group": "P3_221", "share_of_atoms": 0.125, "formation_energy_eV_per_atom": -0.024, "lies_below_the_elements_reference": true, "structure_is_by_analogy": true}], "energy_above_that_mixture_meV_per_atom": 49}, "notes_on_the_results": {"notes": ["The strongest bonds, judged by their lengths, form layers, and the shortest contact between those is Po–Po at 4.32 Å.", "The formation energy is relative to α-U and simple cubic Po.", "The crystal lies 80 meV per atom above another structure of this formula, one built by analogy with a form of UTe₃, in space group Cmcm. That structure has a formation energy of −0.584 eV per atom and 34.3 Å³ per atom, and is listed with 8 atoms in its primitive cell. On its own mesh of k-points, that structure's gap is zero in r²SCAN+rVV10 (a full calculation may find another magnetic order, and a gap that differs by about 1 eV).", "The relaxed crystal is itself among the listed phases, one built by analogy with a form of UTe₃.", "Polonium and uranium have no stable isotopes, so this crystal is radioactive.", "With spin–orbit coupling it has no gap, as the valence and conduction bands overlap by at least 0.09 eV."]}, "run_times": {"relaxation_and_ground_state": ["r²SCAN+rVV10 single point, 7 runs (8 atoms): from 73 s (48 k-points, light settings) to 13 min (36 k-points, spin-polarised) on 4 vCPUs (Intel Xeon), summing to 30 min.", "r²SCAN+rVV10 single point, 11 runs (spin-polarised): from 43 s (16 atoms, 24 k-points, light settings) to 55 min (16 atoms, 160 k-points) on 16 vCPUs (Intel Xeon), summing to 1.8 h.", "r²SCAN+rVV10 single point (16 atoms, 72 k-points, spin-polarised): 35 min on 32 vCPUs (Intel Xeon).", "r²SCAN+rVV10 relaxation, with its SCF unconverged, 7 runs (spin-polarised): from 2.8 min (8 atoms, 72 k-points) to 12 min (16 atoms, 168 k-points) on 16 vCPUs (Intel Xeon), summing to 46 min.", "r²SCAN+rVV10 relaxation, 4 runs (spin-polarised): from 23 min (16 atoms, 168 k-points, 2 steps) to 76 min (8 atoms, 72 k-points, 25 steps) on 16 vCPUs (Intel Xeon), summing to 3.5 h.", "r²SCAN+rVV10 relaxation, 6 runs (spin-polarised): from 27 min (16 atoms, 168 k-points, 2 steps) to 94 min (16 atoms, 36 k-points, 20 steps) on 32 vCPUs (Intel Xeon), summing to 5.5 h.", "r²SCAN+rVV10 single point with band energies, with its SCF unconverged, 6 runs (16 atoms, 168 k-points, spin-polarised): from 11 min (bands at 139 k-points) to 20 min (bands at 8 k-points) on 16 vCPUs (Intel Xeon), summing to 93 min.", "r²SCAN+rVV10 single point with band energies, 3 runs (16 atoms, 168 k-points, spin-polarised): from 22 min (bands at 139 k-points) to 35 min (bands at 8 k-points) on 32 vCPUs (Intel Xeon), summing to 81 min.", "r²SCAN+rVV10 single point with band energies (16 atoms, 56 k-points, bands at 12 k-points, spin-polarised): 20 min on 16 vCPUs (Intel Xeon).", "r²SCAN+rVV10+SOC single point with band energies, with its SCF unconverged (16 atoms, 56 k-points, bands at 12 k-points): 61 min on 16 vCPUs (Intel Xeon).", "r²SCAN+rVV10+SOC single point with band energies (16 atoms, 56 k-points, bands at 12 k-points): 63 min on 32 vCPUs (Intel Xeon).", "Together these used 416 vCPU-hours."]}}